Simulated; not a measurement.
{"material": "Hf0.5Zr0.5O2 with Ga on 6.25% of the cation sites and Ta on 6.25% of the cation sites, stress-free", "series": ["Hf0.5Zr0.5O2 with 2 X on cation sites and 2 Ta on cation sites, in a cell of 32 formula units, stress-free: the element X changes", "Hf0.5Zr0.5O2 with 2 Ga on cation sites and 2 X on cation sites, in a cell of 32 formula units, stress-free: the element X changes", "Hf0.5Zr0.5O2 with n Ga on cation sites and n Ta on cation sites, in a cell of 32 formula units, stress-free: the number n changes", "Fluorite oxides with 2 Ga on cation sites and 2 Ta on cation sites, in a cell of 32 formula units, stress-free: the host changes"], "method": "Plane-wave PAW DFT in our DFT code, with static nuclei, in a neutral periodic cell of 32 formula units, Hf14Zr14Ga2Ta2O64. Structures were searched with the learned potential PET-MAD, which also proposed the steps, and relaxed on r²SCAN+rVV10's forces at the k-point (¼, ¼, ¼). Values in r²SCAN, PBEsol and LDA are each relaxed again in that functional, on its own lattice, and HSE06's are single points on the r²SCAN+rVV10 structures. Energies, gaps and charges are taken on four k-points that include Γ, after a search for lower electronic states, which also tries spin in the main method, and in the others if the gap is narrow. A gap is between the last filled and the first empty level there, a defect's included. The smooth cutoff is centred at 570 eV, or 510 eV in HSE06. The cell's edges are free and its angles held. The polar phase's long axis is a, its polar and spacer layers alternate along b, and its polar axis is c. Space groups are those of the pure oxides. The starting state was tested for a plateau by relaxing its atoms further, towards 0.001 eV/Å, and then its cell if they moved, and any fall of over 0.5 meV per formula unit was kept. The reversed states and any minimum on a route weren't tested so. The cations are in one fixed quasi-random arrangement. Coordinations are Hoppe's effective ones, with their weighted bond lengths. The dopants' and vacancies' sites aren't searched again in the reversed state, so it can differ in energy. Uniform reversal is a climbing elastic band on which the rows of anions along c are held in step, as is the ions' net shift along a and b. The atoms are otherwise free. A barrier is its top over the starting state. That top wasn't tested for a second unstable direction, so a lower way may lie beside it. The polarisation is half the charge that a reversal moves along c, by Berry phases. Those phases, and the images' and the reversed state's energies, are at (¼, ¼, ¼). The steepest slope is the field along c at which the band's own path would run downhill throughout. Nothing is relaxed in a field, so it only estimates the intrinsic coercive field. Real films switch by nuclei and moving walls, at lower fields. The free path holds no atoms, and its barrier depends on the cell's size. It was searched with PET-MAD, on which its way between the saddles rests. The other methods have only the saddle that is highest in the main one.", "known_errors": ["The checks against measurements give mean differences, for r²SCAN+rVV10 unless another method is named. Our marks were set beforehand. A value's is in brackets, and changes between compositions or stresses have to be within 50% of their size, with 80% going the right way.", "The polarisation by the tetragonal route, against spontaneous ones inferred from Y-doped HfO2 films: 12% off on 3 values (mark 20%). This met our marks.", "That polarisation, against √3 times the remanent one of (111) HfO2 films with Ce, Y or Zr: 2.1 times as large on 5 values (mark 20%); the changes are 46% off; 2 of 2 go the right way. This missed our marks. A remanent value counts only the part of a film that is polar and switches.", "The steepest slope of a uniform reversal's energy against its polarisation, on the route where it's least, against the coercive fields along c of (111) HfO2 films with Ce, Y or Zr: 7.7 times as large on 5 values (mark 50%). This missed our marks. Films switch by nuclei and moving walls.", "Barriers have no measured values. Other dopants weren't checked, nor the effects of vacancies or strain.", "VASP's r²SCAN+rVV10 differs by 4% on 22 barriers (of 74 meV per formula unit on average).", "In undoped crystals, on 24 barriers (of 106 meV per formula unit on average), the differences from the RPA are 5% for r²SCAN+rVV10, 7% for r²SCAN, 5% for PBEsol, 9% for LDA and 12% for HSE06.", "The free path is searched twice, the second time harder, and the lower sound one is kept. ", "Our DFT code warns that the Berry phases' mesh is coarse, but 2×2×4 k-points changed 15 polarisations by 0.3% at most.", "Another quasi-random arrangement of the dopants changed 48 uniform barriers by 11% on average, and 37 meV per formula unit at most."], "starting_state": {"r²SCAN+rVV10": {"a_b_c_A": [5.253, 5.01, 5.045], "volume_per_cation_site_A3": 33.19, "by_element": {"Ga": {"coordination": 5.6, "bond_A": 2.017, "bader_charge_e": 2.02}, "Hf": {"coordination": 6.7, "bond_A": 2.125, "bader_charge_e": 2.73}, "Zr": {"coordination": 6.7, "bond_A": 2.14, "bader_charge_e": 2.69}, "Ta": {"coordination": 6.5, "bond_A": 2.037, "bader_charge_e": 3.04}, "O": {"coordination": 3.3, "bond_A": 2.118, "bader_charge_e": -1.34}}, "mean_anion_shifts_from_fluorite_A": {"tetragonal_along_a": 0.372, "polar_along_c": 0.262, "antipolar_along_c": 0.277}}, "gap_eV": {"r²SCAN+rVV10": 4.24, "HSE06": 5.38}}, "uniform_reversal": {"by the tetragonal structure": {"motion": "The threefold oxygens go back through their fluorite sites, and the same layers end polar.", "barrier_meV_per_formula_unit": {"r²SCAN+rVV10": 38.0, "r²SCAN": 37.1, "PBEsol": 37.3, "LDA": 37.4, "HSE06": 31.4}, "polarisation_uC_per_cm2": {"r²SCAN+rVV10": 49.7, "r²SCAN": 47.0, "PBEsol": 50.4, "LDA": 53.2}, "steepest_slope_as_a_field_there_and_back_MV_per_cm": {"r²SCAN+rVV10": [9.1, 10.5], "r²SCAN": [8.5, 9.9], "PBEsol": [9.7, 10.4], "LDA": [10.2, 10.9]}, "reversed_state's_energy_meV_per_formula_unit": {"r²SCAN+rVV10": 2.5, "r²SCAN": 2.7, "PBEsol": 2.2, "LDA": 2.3}, "r²SCAN+rVV10": {"tetragonal_minimum": "yes", "anions'_mean_travel_against_the_cations_A": 0.526, "effective_charge_of_an_anion_over_that_travel_e": -1.96, "images": {"charge_switched_uC_per_cm2": [0.0, 6.6, 13.7, 20.8, 37.7, 47.8, 60.0, 72.5, 77.9, 85.0, 92.4, 99.4], "energy_meV_per_formula_unit": [0.0, 6.6, 19.8, 29.6, 32.3, 26.4, 21.0, 28.6, 38.2, 36.1, 25.4, 9.8, 2.5], "largest_force_left_eV_per_A": 0.04}}, "top": {"r²SCAN+rVV10": {"a_b_c_A": [5.258, 5.048, 5.049], "volume_per_cation_site_A3": 33.5, "by_element": {"Ga": {"coordination": 4.1, "bond_A": 1.905, "bader_charge_e": 2.0}, "Hf": {"coordination": 6.3, "bond_A": 2.116, "bader_charge_e": 2.73}, "Zr": {"coordination": 6.1, "bond_A": 2.123, "bader_charge_e": 2.69}, "Ta": {"coordination": 5.4, "bond_A": 1.995, "bader_charge_e": 3.03}, "O": {"coordination": 3.0, "bond_A": 2.096, "bader_charge_e": -1.34}}, "mean_anion_shifts_from_fluorite_A": {"tetragonal_along_a": 0.351, "polar_along_c": -0.118, "antipolar_along_c": -0.116}}, "gap_eV": {"r²SCAN+rVV10": 4.24, "HSE06": 5.38}}}, "with the layers changing roles": {"motion": "The spacer layers turn polar as the polar ones turn into spacers. Halfway is the Pbcn structure, or the tetragonal one where the antipolar shift vanishes.", "barrier_meV_per_formula_unit": {"r²SCAN+rVV10": 64.4, "r²SCAN": 39.6, "PBEsol": 66.8, "LDA": 108.5, "HSE06": 29.6}, "HSE06_along_the_band": {"about": "The r²SCAN+rVV10 top is image 8, where the start is 0. HSE06 was run on each inner image whose r²SCAN+rVV10 energy over the start is positive and exceeds 80% of HSE06's at that top, and its highest counts as its top. Its own path wasn't relaxed.", "energy_by_image_meV_per_formula_unit": {"2": 19.0, "3": 26.5, "4": 21.3, "5": 3.9, "6": -7.7, "7": 4.9, "8": 24.0, "9": 29.6, "10": 24.2, "11": 11.8}}, "another_way": "In r²SCAN+rVV10 this band keeps an antipolar shift halfway, as the Pbcn structure does. A second band to the same state, begun by the tetragonal structure, has a barrier of 48.7 meV per formula unit. So this route's other values aren't for the lowest way to that state.", "polarisation_uC_per_cm2": {"r²SCAN+rVV10": 49.4, "r²SCAN": 46.5, "PBEsol": 50.2, "LDA": 53.1}, "steepest_slope_as_a_field_there_and_back_MV_per_cm": {"r²SCAN+rVV10": [12.2, 10.7], "r²SCAN": [10.4, 9.5], "PBEsol": [12.4, 11.1], "LDA": [17.9, 15.9]}, "reversed_state's_energy_meV_per_formula_unit": {"r²SCAN+rVV10": 9.0, "r²SCAN": 8.8, "PBEsol": 8.1, "LDA": 8.4}, "antipolar_shift_near_halfway_A": {"r²SCAN+rVV10": 0.38, "r²SCAN": 0.38, "PBEsol": 0.38, "LDA": 0.34}, "r²SCAN+rVV10": {"anions'_mean_travel_against_the_cations_A": 0.523, "effective_charge_of_an_anion_over_that_travel_e": -1.96, "images": {"charge_switched_uC_per_cm2": [0.0, 10.0, 20.5, 29.8, 37.1, 44.8, 49.2, 53.4, 61.5, 68.6, 77.9, 88.7, 98.8], "energy_meV_per_formula_unit": [0.0, 11.9, 37.6, 57.0, 62.6, 57.7, 54.2, 58.4, 64.5, 59.8, 42.6, 19.4, 9.0], "largest_force_left_eV_per_A": 0.05}}, "top": {"r²SCAN+rVV10": {"a_b_c_A": [5.514, 4.984, 5.11], "volume_per_cation_site_A3": 35.1, "by_element": {"Ga": {"coordination": 5.7, "bond_A": 2.001, "bader_charge_e": 2.04}, "Hf": {"coordination": 5.7, "bond_A": 2.08, "bader_charge_e": 2.73}, "Zr": {"coordination": 5.7, "bond_A": 2.097, "bader_charge_e": 2.7}, "Ta": {"coordination": 5.7, "bond_A": 1.983, "bader_charge_e": 3.05}, "O": {"coordination": 2.8, "bond_A": 2.074, "bader_charge_e": -1.35}}, "mean_anion_shifts_from_fluorite_A": {"tetragonal_along_a": 0.491, "polar_along_c": -0.071, "antipolar_along_c": 0.308}}, "gap_eV": {"r²SCAN+rVV10": 4.54, "HSE06": 5.69}}}, "across the cation planes": {"motion": "The threefold oxygens go on through a plane of cations, by the Pbcm structure. That moves charge the opposite way to the other two routes.", "barrier_meV_per_formula_unit": {"r²SCAN+rVV10": 140.7, "r²SCAN": 155.0, "PBEsol": 143.2, "LDA": 138.6, "HSE06": 173.6}, "polarisation_uC_per_cm2": {"r²SCAN+rVV10": 72.3, "r²SCAN": 74.7, "PBEsol": 71.8, "LDA": 71.1}, "steepest_slope_as_a_field_there_and_back_MV_per_cm": {"r²SCAN+rVV10": [14.2, 13.4], "r²SCAN": [15.2, 14.8], "PBEsol": [14.6, 13.5], "LDA": [14.8, 13.8]}, "reversed_state's_energy_meV_per_formula_unit": {"r²SCAN+rVV10": 3.1, "r²SCAN": 3.1, "PBEsol": 3.0, "LDA": 2.8}, "r²SCAN+rVV10": {"anions'_mean_travel_against_the_cations_A": 0.738, "effective_charge_of_an_anion_over_that_travel_e": -2.03, "images": {"charge_switched_uC_per_cm2": [0.0, 7.9, 18.9, 32.5, 50.3, 71.8, 93.5, 111.7, 125.7, 136.7, 144.6], "energy_meV_per_formula_unit": [0.0, 7.7, 35.6, 75.0, 118.3, 140.8, 118.1, 75.5, 39.2, 10.8, 3.1], "largest_force_left_eV_per_A": 0.03}}, "top": {"r²SCAN+rVV10": {"a_b_c_A": [5.249, 4.955, 4.968], "volume_per_cation_site_A3": 32.3, "by_element": {"Ga": {"coordination": 5.4, "bond_A": 2.013, "bader_charge_e": 2.01}, "Hf": {"coordination": 6.3, "bond_A": 2.121, "bader_charge_e": 2.72}, "Zr": {"coordination": 6.1, "bond_A": 2.125, "bader_charge_e": 2.68}, "Ta": {"coordination": 5.8, "bond_A": 1.995, "bader_charge_e": 3.01}, "O": {"coordination": 3.0, "bond_A": 2.092, "bader_charge_e": -1.34}}, "mean_anion_shifts_from_fluorite_A": {"tetragonal_along_a": 0.367, "polar_along_c": 0.619, "antipolar_along_c": 0.619}}, "gap_eV": {"r²SCAN+rVV10": 4.22, "HSE06": 5.31}}}}, "easiest_uniform_route": {"r²SCAN+rVV10": "by the tetragonal structure", "r²SCAN": "by the tetragonal structure", "PBEsol": "by the tetragonal structure", "LDA": "by the tetragonal structure", "HSE06": "with the layers changing roles or by the tetragonal structure (within 2 meV)", "note": "r²SCAN+rVV10 counts the second band with the layers changing roles. The other methods have only the first bands."}, "lowest_free_path_found": {"search": "PET-MAD relaxed 14 paths, towards 3 reversed states. The one that was kept, by its r²SCAN+rVV10 top, began as the route by the tetragonal structure, taken as a moving front. It has 2 high summits in PET-MAD, of which r²SCAN+rVV10 refined 1. No path began from the second, lower band with the layers changing roles, which might have led to a lower one.", "barrier_meV_per_formula_unit": {"r²SCAN+rVV10": 29.2, "r²SCAN": 25.2, "PBEsol": 28.3, "LDA": 28.9, "HSE06": 23.5}, "r²SCAN+rVV10": {"barrier_eV_per_cell": 0.93, "barrier_over_the_lowest_uniform_one": 0.77, "rows_of_oxygen_at_the_top": {"under a fifth of the way": 0, "on their way": 6, "over four fifths of the way": 2}}, "top": {"r²SCAN+rVV10": {"a_b_c_A": [5.246, 5.044, 5.054], "volume_per_cation_site_A3": 33.44, "by_element": {"Ga": {"coordination": 4.5, "bond_A": 1.925, "bader_charge_e": 2.01}, "Hf": {"coordination": 6.3, "bond_A": 2.119, "bader_charge_e": 2.73}, "Zr": {"coordination": 6.2, "bond_A": 2.127, "bader_charge_e": 2.69}, "Ta": {"coordination": 5.8, "bond_A": 2.008, "bader_charge_e": 3.03}, "O": {"coordination": 3.0, "bond_A": 2.1, "bader_charge_e": -1.34}}, "mean_anion_shifts_from_fluorite_A": {"tetragonal_along_a": 0.346, "polar_along_c": -0.108, "antipolar_along_c": -0.113}}, "gap_eV": {"r²SCAN+rVV10": 4.38, "HSE06": 5.53}}}, "changes": {"from": "Hf0.5Zr0.5O2, stress-free", "the barrier to uniform reversal by the tetragonal structure, in meV per formula unit": {"r²SCAN+rVV10": -24.2, "r²SCAN": -24.0, "PBEsol": -21.9, "LDA": -19.5, "methods_agree_on_the_sign": "yes"}, "the barrier to uniform reversal with the layers changing roles, in meV per formula unit": {"r²SCAN+rVV10": -33.9, "r²SCAN": -30.5, "PBEsol": -30.5, "HSE06": -24.7, "methods_agree_on_the_sign": "yes"}, "the barrier to uniform reversal across the cation planes, in meV per formula unit": {"r²SCAN+rVV10": -7.5, "r²SCAN": -6.8, "PBEsol": -9.2, "LDA": -9.7, "HSE06": -7.9, "methods_agree_on_the_sign": "yes"}, "the barrier on the lowest free path found, in meV per formula unit": {"methods_agree_on_the_sign": "yes", "note": "The two paths lead to different reversed states, by different routes, which the methods can rank differently."}, "the polarisation that reverses by the tetragonal structure, in μC/cm²": {"r²SCAN+rVV10": -4.1, "r²SCAN": -5.0, "PBEsol": -4.1, "LDA": -3.5, "methods_agree_on_the_sign": "yes"}, "the polarisation that reverses across the cation planes, in μC/cm²": {"r²SCAN+rVV10": 5.0, "r²SCAN": 6.2, "PBEsol": 4.8, "LDA": 4.4, "methods_agree_on_the_sign": "yes"}}, "r²SCAN+rVV10_structure_at_the_top_by_the_tetragonal_structure": {"cell_A": [[10.515, 0.0, 0.0], [0.0, 10.095, 0.0], [0.0, 0.0, 10.099]], "fractional_positions": {"Ga": "0.9957 0.9957 0.0249; 0.4943 0.5011 0.5137", "Hf": "0.9841 0.0081 0.5322; 0.0076 0.2379 0.7913; 0.9944 0.5038 0.5273; 0.0028 0.7554 0.2677; 0.2346 0.2402 0.5363; 0.2328 0.7490 0.5200; 0.5088 0.2511 0.2797; 0.5006 0.2620 0.7590; 0.4890 0.5065 0.0218; 0.5115 0.7404 0.2819; 0.7544 0.0168 0.7819; 0.7267 0.2546 0.0160; 0.7419 0.2509 0.5224; 0.7351 0.7499 0.0281", "Zr": "0.0035 0.2355 0.2701; 0.9945 0.4954 0.0258; 0.0063 0.7537 0.7850; 0.2654 0.0050 0.2753; 0.2593 0.9986 0.7785; 0.2470 0.2434 0.0318; 0.2494 0.4934 0.7738; 0.2457 0.7467 0.0250; 0.4994 0.0028 0.0194; 0.4918 0.0053 0.5247; 0.7585 0.9989 0.2725; 0.7660 0.5012 0.2768; 0.7633 0.5124 0.7719; 0.7497 0.7511 0.5262", "Ta": "0.2558 0.5059 0.2821; 0.5020 0.7370 0.7613", "O": "0.1599 0.1331 0.1711; 0.1006 0.1249 0.4149; 0.1388 0.1150 0.6649; 0.1001 0.1104 0.9216; 0.0876 0.3625 0.1358; 0.1764 0.3735 0.3870; 0.0842 0.3595 0.6359; 0.1560 0.3558 0.8856; 0.1563 0.6181 0.1568; 0.1007 0.6182 0.3957; 0.1515 0.6143 0.6455; 0.1023 0.6147 0.9033; 0.0847 0.8615 0.1153; 0.1611 0.8627 0.3692; 0.0804 0.8579 0.6216; 0.1706 0.8493 0.8670; 0.4057 0.1396 0.1485; 0.3551 0.1440 0.4019; 0.3902 0.1290 0.6511; 0.3506 0.1235 0.9038; 0.3276 0.4063 0.1324; 0.4203 0.4110 0.3675; 0.3380 0.3758 0.6378; 0.4039 0.3833 0.8852; 0.4017 0.6460 0.1366; 0.3419 0.6442 0.3804; 0.4110 0.6282 0.6312; 0.3521 0.6335 0.8808; 0.3337 0.9030 0.1140; 0.4157 0.8911 0.3736; 0.3328 0.8847 0.6235; 0.4233 0.8781 0.8670; 0.6536 0.1128 0.1388; 0.6021 0.1125 0.3935; 0.6423 0.1252 0.6452; 0.5960 0.1308 0.8891; 0.5745 0.3560 0.1165; 0.6728 0.3464 0.3584; 0.5812 0.3696 0.6075; 0.6531 0.3761 0.8687; 0.6473 0.6090 0.1448; 0.6030 0.6078 0.4057; 0.6539 0.6400 0.6625; 0.5923 0.6326 0.8950; 0.5851 0.8594 0.1349; 0.6598 0.8568 0.3824; 0.5783 0.8654 0.6393; 0.6640 0.8801 0.8932; 0.9110 0.1002 0.1528; 0.8510 0.1309 0.4000; 0.8918 0.1449 0.6512; 0.8469 0.1519 0.8967; 0.8373 0.3721 0.1276; 0.9220 0.3882 0.3768; 0.8285 0.4045 0.6142; 0.9117 0.3979 0.8689; 0.9044 0.6146 0.1568; 0.8547 0.6322 0.4031; 0.9036 0.6379 0.6519; 0.8508 0.6443 0.9026; 0.8383 0.8565 0.1514; 0.9110 0.8864 0.3887; 0.8297 0.9002 0.6336; 0.9168 0.9068 0.8815"}}, "run_times": ["tighter r²SCAN+rVV10 relaxations of the phases in our DFT code, 15 runs (96 atoms): 115 to 432 s each on 8 vCPUs (Intel Xeon).", "one route's r²SCAN+rVV10 relaxations and elastic bands in our DFT code, with starts and steps from PET-MAD, 4 runs (96 atoms): 1,097 to 3,359 s each on 8 vCPUs (Intel Xeon).", "a search for paths with PET-MAD, and its r²SCAN+rVV10 saddles in our DFT code, 2 runs (96 atoms): 1,125 to 1,616 s each on 16 vCPUs (Intel Xeon, Intel Xeon 6975P-C).", "r²SCAN+rVV10 single points in our DFT code, with a search for lower electronic states and Bader charges (96 atoms): 1,025 s on 16 vCPUs (Intel Xeon 6975P-C).", "the phases, bands and saddle relaxed again in r²SCAN, in our DFT code, with steps from PET-MAD (96 atoms): 4,344 s on 8 vCPUs (Intel Xeon).", "tighter r²SCAN relaxations of the phases in our DFT code (96 atoms): 1,582 s on 8 vCPUs (Intel Xeon).", "r²SCAN single points in our DFT code, with a search for lower electronic states (96 atoms): 1,026 s on 16 vCPUs (Intel Xeon).", "the phases, bands and saddle relaxed again in PBEsol, in our DFT code, with steps from PET-MAD (96 atoms): 1,936 s on 8 vCPUs (Intel Xeon).", "tighter PBEsol relaxations of the phases in our DFT code (96 atoms): 762 s on 8 vCPUs (Intel Xeon).", "PBEsol single points in our DFT code, with a search for lower electronic states (96 atoms): 140 s on 16 vCPUs (Intel Xeon).", "the phases, bands and saddle relaxed again in LDA, in our DFT code, with steps from PET-MAD (96 atoms): 1,549 s on 8 vCPUs (AMD EPYC).", "tighter LDA relaxations of the phases in our DFT code (96 atoms): 504 s on 8 vCPUs (Intel Xeon).", "LDA single points in our DFT code, with a search for lower electronic states (96 atoms): 260 s on 16 vCPUs (Intel Xeon).", "HSE06 single points in our DFT code, with a search for lower electronic states, 2 runs (96 atoms): 77 to 98 s each on one H100.", "r²SCAN+rVV10 single points in our DFT code, with a search for lower electronic states and Berry phases (96 atoms): 4,964 s on 16 vCPUs (Intel Xeon).", "r²SCAN single points in our DFT code, with a search for lower electronic states and Berry phases (96 atoms): 2,133 s on 16 vCPUs (Intel Xeon).", "PBEsol single points in our DFT code, with a search for lower electronic states and Berry phases (96 atoms): 429 s on 16 vCPUs (Intel Xeon 6975P-C).", "LDA single points in our DFT code, with a search for lower electronic states and Berry phases (96 atoms): 335 s on 16 vCPUs (Intel Xeon).", "r²SCAN+rVV10 single points in our DFT code, with a search for lower electronic states, 3 runs (96 atoms): 122 to 564 s each on 16 vCPUs (Intel Xeon, Intel Xeon 6975P-C)."]}